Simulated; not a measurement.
{"formula": "Y3Ru2Zn3", "space_group": "Cmcm", "property": "Mössbauer parameters", "of": {"nucleus": "99Ru"}, "method": {"name": "r²SCAN", "program": "dft", "known_error": "In our tests its isomer shifts missed 11 measured ones by 0.06 mm/s on average, of a range of 1.9."}, "notes": ["The parameters are for atoms at rest. Velocities are for the γ ray of 89.4 keV. The coupling is eQVzz, for the excited level's tabulated quadrupole moment Q of +231 mb (Stone, IAEA, INDC(NDS)-0833, 2021).", "The isomer shift is against Ru metal, from the density at the nucleus by a straight line that is fitted to the measured shifts of 11 sites. Four of those are complex ions, which we calculated in salts of our own choice. We haven't compared this nucleus's calculated couplings with measured ones."], "values": {"sites": {"Ru": {"isomer_shift_mm_per_s": -0.16, "quadrupole_coupling_mm_per_s": 0.39, "Vzz_1e21_V_per_m2": 5.01, "asymmetry": 0.65, "Vzz_axis": "at 73° to its shortest bond (to Zn)"}}}, "structure": {"cell": {"a": 4.389, "b": 9.898, "c": 14.762}, "sites": [["Y", "4c", 0, 0.1228, 0.25], ["Y", "8f", 0, 0.4092, 0.1029], ["Ru", "8f", 0, 0.2882, 0.5941], ["Zn", "4c", 0, 0.8169, 0.25], ["Zn", "8f", 0, 0.1161, 0.0414]], "relaxed_in": "r²SCAN", "starting_structure": "a calculated one from the Alexandria database"}, "ground_state": {"method": "r²SCAN", "program": "dft", "energy_above_hull_meV_per_atom": 48, "magnetic_order": "none"}, "notes_on_the_results": {"notes": ["By Löwdin's projections, Ru's d orbitals hold 7.82 electrons, and dxy + dx²−y² − (dxz + dyz)/2 − dz² is −0.02, with z along the axis of Vzz. These counts move charge from anions to cations, so they compare only between sites with like neighbours, and to about 0.03 electron. A positive imbalance makes Vzz more positive, but uneven p orbitals, which aren't counted, often outweigh it."]}, "run_times": {"this_property": ["r²SCAN single point with electric field gradients, 2 runs (16 atoms): 15 s (324 k-points) and 20 s (720 k-points) on 16 vCPUs (AMD EPYC).", "r²SCAN single point (16 atoms, 324 k-points): 37 s on 16 vCPUs (Intel Xeon).", "Together these used 19 vCPU-minutes."]}}